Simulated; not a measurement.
{"formula": "V2CrMn", "space_group": "F-43m", "property": "plasma frequency and Fermi velocity", "method": {"name": "r²SCAN", "program": "The DFT code and BoltzTraP2 26.3.1", "known_error": "In our tests on 28 metals, its plasma frequencies missed the measured ones by 13% in the median and were mostly too high, most of all in the magnets Fe and FeSn, at 1.7 and 2.6 times the measured."}, "notes": ["BoltzTraP2 interpolated the bands from 145 irreducible k-points. The sums over the Fermi surface are at 300 K, without spin–orbit coupling. The plasma frequency is Drude's, unscreened. All electrons are taken to have one mean free path λ, which isn't calculated. Correlations that make electrons heavier are left out.", "These are the figures of the magnetic order that is given, and can change much with that order.", "The remaining notes are on the crystal's structure and ground state.", "r²SCAN puts the magnetic metals Cr, Fe and Co too low in energy beside many of their compounds, so one that has been made can seem unstable, most of all where that element is among its competing phases.", "r²SCAN can give a metal moments that are too large, or that the real one lacks, and can choose the wrong order."], "values": {"plasma_frequency_eV": 4.93, "rms_fermi_velocity_1e5_m_per_s": 4.19, "resistivity_times_mean_free_path_1e-16_ohm_m2": 9.21, "spin_polarisation_of_current_percent": -14}, "structure": {"cell": {"a": 5.917}, "sites": [["V", "4a", 0, 0, 0], ["V", "4c", 0.25, 0.25, 0.25], ["Cr", "4b", 0.5, 0.5, 0.5], ["Mn", "4d", 0.75, 0.75, 0.75]], "relaxed_in": "r²SCAN", "starting_structure": "a calculated one from the Open Quantum Materials Database"}, "ground_state": {"method": "r²SCAN", "program": "dft", "energy_above_hull_meV_per_atom": 82, "magnetic_order": "ferrimagnetic"}, "notes_on_the_results": {"notes": ["The mean plasma frequency is 3.24 eV for the majority spin and 3.71 eV for the minority spin, which add in squares. In these sums the two spins have 0.23 and 0.46 states per eV and atom, with root-mean-square velocities of 4.77 and 3.86 × 10⁵ m/s. With one relaxation time, the current's spin polarisation is 14%, in favour of the minority spin.", "The remaining notes are on the crystal's structure and ground state.", "The crystal lies 82 meV per atom above another structure of this formula, one from the Materials Project in space group Fm-3m."]}, "run_times": {"this_property": ["r²SCAN single point with band energies, 3 runs (4 atoms, 16×16×16 k-mesh, spin-polarised): from 37 s (bands at 145 k-points) to 59 s (bands at 320 k-points) on 4 vCPUs (Intel Xeon), summing to 2.5 min.", "BoltzTraP2, band interpolation and Boltzmann transport, 2 runs (4 atoms): 9 s (10 bands, 56 irreducible k-points) and 11 s (11 bands, 145 irreducible k-points) on 4 vCPUs (AMD EPYC).", "Together these used 11 vCPU-minutes."]}}